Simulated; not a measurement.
{"formula": "Sc2Fe3Si", "space_group": "P6_3/mmc", "property": "vacancy", "of": {"defect": "Sc vacancy", "charge": 0}, "method": {"name": "r²SCAN supercell, relaxed in a fixed cell", "program": "dft", "known_error": "In 25 pure metals the vacancy's energy was 0.3 eV from the measured one on average and up to 1.1 eV off; no alloy or metallic compound was checked, and of magnetic compounds only two oxides, whose O vacancies were 0.3 and 0.9 eV too high."}, "notes": ["It is in an antiferromagnetic supercell of 48 atoms that repeats every 9.5 Å.", "In the compound the chemical potential of Sc is at most its element's, and wherever it is lower, the vacancy costs less by as much.", "The remaining notes are on the crystal's structure and ground state.", "r²SCAN can give a metal moments that are too large, or that the real one lacks, and can choose the wrong order."], "values": {"formation_energy_with_its_atom_put_in_its_element_eV": 3.51, "the_same_with_no_atom_moved_eV": 3.75, "element_as": "hcp Sc (space group P6_3/mmc, ferromagnetic in r²SCAN, unlike the real metal; the moments lower that metal by about 40 meV per Sc atom)", "change_of_net_moment_muB": 1.1}, "structure": {"cell": {"a": 4.994, "c": 8.051}, "sites": [["Sc", "4f", "1/3", "2/3", 0.0607], ["Fe", "6h", 0.8297, 0.6594, 0.25], ["Si", "2a", 0, 0, 0]], "relaxed_in": "r²SCAN", "starting_structure": "a calculated one from the Materials Project"}, "ground_state": {"method": "r²SCAN", "program": "dft", "energy_above_hull_meV_per_atom": 0, "magnetic_order": "antiferromagnetic"}, "notes_on_the_results": {"notes": ["Relaxing moves the nearest atoms: 9 Fe by 0.03 Å outwards; 3 Si by 0.04 Å outwards; 4 Sc by 0.15 Å inwards on average.", "A learned potential (PET-OMat) gave DFT its first guess, and found no other low minimum by pushing the atoms around this vacancy."]}, "run_times": {"this_property": ["The learned potential PET-OMat, relaxations of a supercell with a vacancy (47 atoms, 1 defect position): 42 s on 16 vCPUs (AMD EPYC).", "r²SCAN relaxation in a fixed cell, 2 runs (3×3×3 k-mesh, spin-polarised): 77 s (48 atoms, 4 steps) and 85 s (47 atoms, 5 steps) on 16 vCPUs (AMD EPYC).", "r²SCAN single point, 3 runs (spin-polarised): from 34 s (12 atoms, 864 k-points) to 7.5 min (47 atoms, 6×6×6 k-mesh) on 16 vCPUs (AMD EPYC), summing to 8.9 min.", "r²SCAN single point (12 atoms, 108 k-points, spin-polarised): 25 s on 4 vCPUs (AMD EPYC).", "Together these used 3.3 vCPU-hours.", "Its runs, timed or not, include those on the perfect crystal, but not any shared ones behind its element's energy."]}}